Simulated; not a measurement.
{"formula": "Mg3In", "space_group": "R-3m", "property": "optical response and colour of a metal", "method": {"name": "r²SCAN", "program": "dft", "known_error": "In our tests on 21 metals, its reflectance near 633 nm missed the measured one by 4 percentage points in the median, but by 19 to 28 in copper, TiN and AuAl₂, and in an earlier test by 38 in VN."}, "notes": ["The spectrum is that of independent particles, without local fields or spin–orbit coupling. The free electrons' damping isn't calculated, but taken as 0.1 eV. The transitions between bands are smeared by 0.1 eV, and their lifetimes, which would smooth peaks and dips, are left out.", "A reflectance is a flat surface's at normal incidence, and the colour is that of its mirror reflection in daylight. They and ε are means over polarisations. The film is free-standing and has that mean ε, and the sunlight is AM1.5G. The sphere is far smaller than the wavelength, and a value for a range is a mean over photon energy.", "The lowest plasmon is taken as the first energy at which ε₁ rises through zero with an ε₂ under 2, or under 5 if that zero is sharp. The strongest peak of energy loss can lie far higher. Over 8 eV ε₁ often grazes zero, so the plasmon can be many eV wide, and another zero could have counted. Its energy hasn't been tested against measurement."], "structure": {"cell": {"a": 6.329, "c": 30.712}, "sites": [["Mg", "18h", 0.1667, 0.8333, 0.2083], ["Mg", "18h", 0.1665, 0.8335, 0.625], ["In", "6c", 0, 0, 0.1255], ["In", "6c", 0, 0, 0.2908]], "relaxed_in": "r²SCAN", "starting_structure": "a calculated one from the Materials Project"}, "values": {"unscreened_plasma_energy_of_free_electrons_eV": 6.05, "polarisation_of_plasmon_and_onset": "none, as they are those of the mean ε", "lowest_plasmon_eV": 11.53, "interband_onset_eV": null, "reflectance_percent": {"450 nm": 85, "550 nm": 84, "633 nm": 82, "650 nm": 81}, "permittivity_at_633_nm": {"ε1": -30, "ε2": 23}, "interband_ε2": {"0.5 eV": 128, "0.75 eV": 89, "1 eV": 63, "1.25 eV": 49, "1.5 eV": 34, "2 eV": 21, "3 eV": 5.5, "5 eV": 1.0}, "plasmonic_quality_−ε1/ε2_at_633_nm": 1.3, "colour_CIELAB": {"L*": 93, "a*": -1, "b*": -1, "C*": 1}, "sunlight_absorbed_by_an_opaque_piece_percent": 16, "daylight_through_a_10_nm_film_percent": 16, "width_of_hyperbolic_range_eV": 0.0, "absorption_of_a_small_sphere_in_water_um2_per_um3": {"400 to 700 nm": 6.3, "700 to 1350 nm": 1.8}, "mean_interband_ε2_from_800_to_2500_nm": 68}, "ground_state": {"method": "r²SCAN", "program": "dft", "energy_above_hull_meV_per_atom": 0, "magnetic_order": "none"}, "notes_on_the_results": {"notes": ["The free electrons' plasma energy is 6.05 eV (6.1 across c and 6.0 along c). With the transitions between bands, the lowest plasmon lies at 11.53 eV, where the mean ε₁ rises through zero and ε₂, with the free electrons' part, is 0.07.", "The mean ε₂ of the transitions between bands is already over 1 at 0.3 eV, the lowest energy that is looked at, so no onset is given. A clear window, in which it stays under 1 just above the plasmon, is looked for only where the plasmon lies under 5 eV.", "The absorption of a small sphere of it in water has no strong, clear peak between 0.5 and 5 eV, but rises to 153 μm² per μm³ by 5 eV. The sphere's plasmon needs ε₁ near −3.5 and a small ε₂."]}, "run_times": {"this_property": ["r²SCAN single point with independent-particle optics (16 atoms, 196 k-points, 100 empty bands): 42 min on 4 vCPUs (AMD EPYC)."]}}